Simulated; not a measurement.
{"formula": "TlSbH2F8", "space_group": "C2/m", "property": "orbital make-up of the electronic states", "method": {"name": "r²SCAN+rVV10, with Löwdin's projections of the states", "program": "our DFT code", "known_error": "In our tests on 61 crystals, our DFT code and VASP agreed within 0.05 eV on a centre and 1 point on a share nine times in ten, but another choice of orbitals often changes a share by 10 to 60% of itself, and typically moves a centre by 0.1 eV, or by 0.3 for an early metal's d and 0.7 for a metal's p."}, "notes": ["Our DFT code projects the states on free atoms' orbitals, made orthogonal by Löwdin's method, and our own script averages over energy, so counts and shares are approximate.", "A shell's centre is the mean energy of the middle 80% of its filled states, over all its element's atoms, and its marks are the means around their 10% and 90% points. Its count includes its share of the bonds, so a formally empty shell has one too.", "What a shell has below the lowest energy that is counted, as in the 2s bands of N, O and F, is left out, so its count can be short.", "Energies are from the valence-band top, and states are counted down to −12 eV, or −17 for Tl 6s and Sb 5s. A shell may have gaps between its marks, so its centre is a mean and needn't be a level. Weight in a distant band can pull a mark far out, and the centre too.", "The shares of the highest filled and the lowest empty state are means over any states that are degenerate with them. Those within 0.3 eV can differ, since a flatter band nearby can outweigh that state.", "The rest of the states lies in shells that aren't named, such as most elements' outer s, or in no orbital, as between the atoms.", "These states are calculated without spin–orbit coupling, which would split Sb 5p and Tl 6p.", "The remaining notes are on the crystal's structure and ground state.", "Without spin–orbit coupling, the gap in r²SCAN+rVV10 of a halide of Tl or Pb is typically about 10% too narrow."], "caution": "The crystal's structure or ground state is in some doubt; see the notes after the results.", "structure": {"cell": {"a": 8.322, "b": 5.456, "c": 7.797, "beta": 101.18}, "sites": [["Tl", "2a", 0, 0, 0], ["Sb", "2c", 0, 0, 0.5], ["H", "4i", 0.3268, 0, 0.7628], ["F", "4i", 0.2323, 0, 0.5392], ["F", "4i", 0.3272, 0, 0.8842], ["F", "8j", 0.0102, 0.2399, 0.6773]], "relaxed_in": "r²SCAN+rVV10", "starting_structure": "a calculated one from the Alexandria database"}, "values": {"filled_shells": {"Tl 6s": {"electrons_per_atom": 2.0, "centre_eV": -1.03, "lower_mark_eV": -3.7, "upper_mark_eV": -0.1}, "Tl 6p": {"electrons_per_atom": 0.3, "centre_eV": -3.03, "lower_mark_eV": -5.4, "upper_mark_eV": -2.0}, "Sb 5s": {"electrons_per_atom": 0.6, "centre_eV": -7.99, "lower_mark_eV": -8.1, "upper_mark_eV": -7.8}, "Sb 5p": {"electrons_per_atom": 0.8, "centre_eV": -4.82, "lower_mark_eV": -5.2, "upper_mark_eV": -3.8}, "H 1s": {"electrons_per_atom": 0.3, "centre_eV": -6.1, "lower_mark_eV": -6.2, "upper_mark_eV": -5.5}, "F 2p": {"electrons_per_atom": 5.6, "centre_eV": -2.83, "lower_mark_eV": -5.5, "upper_mark_eV": -1.7}}, "shares_within_0.3_eV_of_the_valence_band_top_percent": {"Tl 6s": 69, "F 2p": 30, "the rest": 1}, "shares_within_0.3_eV_of_the_conduction_band_bottom_percent": {"Sb 5s": 41, "F 2p": 30, "Tl 6p": 18, "H 1s": 3, "the rest": 9}, "shares_of_the_highest_filled_state_percent": {"Tl 6s": 68, "F 2p": 31, "the rest": 1}, "shares_of_the_lowest_empty_state_percent": {"Sb 5s": 38, "F 2p": 28, "Tl 6p": 23, "H 1s": 3, "the rest": 10}}, "ground_state": {"method": "r²SCAN+rVV10", "program": "our DFT code", "energy_above_hull_meV_per_atom": 43, "magnetic_order": "none"}, "notes_on_the_results": {"notes": ["The remaining notes are on the crystal's structure and ground state.", "The crystal's relaxation began in space group P-1 with 12 atoms in the primitive cell, and ended within 0.03 Å of the higher symmetry of space group C2/m.", "The crystal's strongest bonds, judged by their lengths, formed layers before its relaxation, and now form a three-dimensional network."]}, "run_times": {"this_property": ["Our DFT code, r²SCAN+rVV10 single point with density of states (12 atoms, 144 k-points, 1,152-point k-mesh for the density of states): 26 s on 16 vCPUs (Intel Xeon)."]}}